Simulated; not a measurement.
{"formula": "CdHF", "space_group": "Fmmm", "property": "relaxed structure and formation energy", "method": {"name": "r²SCAN+rVV10", "program": "dft", "known_error": "On layered crystals in our tests, it missed measured formation enthalpies by 0.08 eV per atom and volumes by 1.9% on average; but in 131 F-rich crystals, r²SCAN+rVV10, mostly without a U, made every volume smaller than the measured one, by 6% on average. Its competing phases and elements may have used any of our builds. Put on one zero, their energies agreed within 0.13 meV per atom in nine of ten, but about one magnetic run in fifty ended in another state."}, "notes": ["The hull is built from a list of measured and predicted phases of these elements, in the same method. Most of those were relaxed by a learned potential and then loosely by DFT, which in a few left the potential's cell as it was.", "The formation energy leaves out zero-point energy, which matters with so much hydrogen.", "The formation energy is relative to hcp Cd, H₂ molecules and F₂ molecules.", "Our list of phases has no other structure of this formula, so none was compared."], "caution": "Some of these results are doubtful; see the notes after them.", "structure": {"cell": {"a": 5.7, "b": 5.73, "c": 10.134}, "sites": [["Cd", "8i", 0, 0, 0.1297], ["H", "8g", 0.4339, 0, 0], ["F", "8f", 0.25, 0.25, 0.25]], "relaxed_in": "r²SCAN+rVV10", "before_relaxation": {"source": "a calculated one from the Alexandria database", "space_group": "P-1", "cell": {"a": 3.403, "b": 5.466, "c": 6.748, "alpha": 111.18, "beta": 94.43, "gamma": 92.93}, "sites": [["Cd", "2i", 0.2384, 0.2234, 0.0327], ["H", "2i", 0.4667, 0.0671, 0.5294], ["F", "2i", 0.2316, 0.4718, 0.8206]]}}, "values": {"formation_energy_eV_per_atom": -1.18, "energy_above_hull_meV_per_atom": 86, "cohesive_energy_eV_per_atom": 2.7, "band_gap_eV": 0.35, "gap_is_direct": true, "least_direct_gap_eV": 0.35, "density_g_per_cm3": 5.32, "volume_Å3_per_atom": 13.79, "magnetic_order": "none", "dimensions_of_bonding": 3, "is_polar": false, "nearest_neighbours_Å": {"H–H": 0.75, "Cd–F": 2.36}, "neighbours": {"Cd": "4 F at 2.36 Å and 1 Cd at 2.63 Å [CdF₄, all to one side, with angles of 74, 75 and 118°]", "H": "1 H at 0.75 Å", "F": "4 Cd at 2.36 Å"}, "lowest_mixture_of_other_formulas": [{"formula": "CdF2", "space_group": "Fm-3m", "share_of_atoms": 0.5, "formation_energy_eV_per_atom": -2.529, "structure_is_from": "the Materials Project"}, {"formula": "H2", "space_group": "I4/mmm", "share_of_atoms": 0.333, "formation_energy_eV_per_atom": -0.004, "structure_is_from": "the Materials Project"}, {"formula": "Cd", "share_of_atoms": 0.167}], "energy_above_that_mixture_meV_per_atom": 86}, "notes_on_the_results": {"notes": ["DFT reaches this structure both by itself and after a learned potential has taken the relaxation's first steps. No distortion of lower symmetry was looked for, except any that an order of spins or orbitals brings, so the crystal may be unstable against one.", "With a gap as narrow as this crystal's, r²SCAN+rVV10 can put the wrong valley lowest, as it does in Ge.", "The crystal's relaxation began in space group P-1 with 6 atoms in the primitive cell, and ended within 0.03 Å of the higher symmetry of space group Fmmm.", "Through its 4 F, Cd shares edges with 4 Cd, and corners with 4 Cd (Cd–F–Cd 118°).", "The crystal's strongest bonds, judged by their lengths, formed layers before its relaxation, and now form a three-dimensional network. A bond that joins them, Cd–F, has shortened from 4.99 to 2.36 Å.", "No moments survive from a start with parallel spins.", "The band gap is direct, at the zone-boundary point k = (0, 0, 1). Here k is in the reciprocal axes of the conventional cell.", "In r²SCAN+rVV10, a gap as narrow as this crystal's is often half the real one, or less."]}, "run_times": {"relaxation_and_ground_state": ["The learned potential PET-MAD, first guess at the structure, which DFT may not use (6 atoms): 21 s on 4 vCPUs (AMD EPYC).", "r²SCAN+rVV10 single point, 2 runs (6 atoms, 96 k-points, spin-polarised): 11 s each on 4 vCPUs (Intel Xeon).", "r²SCAN+rVV10 single point, 2 runs (6 atoms): 9 s (768 k-points) and 9 s (576 k-points) on 16 vCPUs (Intel Xeon).", "r²SCAN+rVV10 relaxation, 5 runs (6 atoms): from 8 s (120 k-points, 5 steps) to 27 s (360 k-points, 17 steps) on 16 vCPUs (Intel Xeon), summing to 73 s.", "r²SCAN+rVV10 single point with band energies (6 atoms, 336 k-points, bands at 744 k-points): 8 s on 16 vCPUs (Intel Xeon).", "r²SCAN+rVV10 single point with band energies (6 atoms, 336 k-points, bands at 22 k-points): 9 s on 4 vCPUs (Intel Xeon).", "Together these used 30 vCPU-minutes."]}}